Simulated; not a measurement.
{"formula": "La3TaO7", "space_group": "Cmmm", "property": "infrared spectrum", "method": {"name": "r²SCAN, from the harmonic vibrations at Γ and the Born charges", "program": "dft", "known_error": "In our tests of r²SCAN on 200 measured infrared and Raman lines of 41 crystals, half of the frequencies were within 1.6% and nine in ten within 7%, soft ones worst, but no intensity was compared with a measurement."}, "notes": ["By symmetry, the optical modes are 3Ag + 3B1g + B2g + 2B3g, seen in Raman spectra alone; 5B1u + 7B2u + 7B3u, seen in infrared spectra alone; and 2Au, seen in neither.", "Only a few kinds of bond are examined in naming a mode's motion, so it may also stretch others.", "The lines are at their harmonic, transverse frequencies, and a negative one is imaginary. Stability away from Γ wasn't calculated. Intensities are areas, averaged over directions and for a mole of the formula as it's written. A relative one has the largest as 100, and is null where symmetry forbids the line. Brackets give the direction of the field that is absorbed. Only the main shares of the kinetic energy are given.", "The values leave out spin–orbit coupling.", "The remaining notes are on the crystal's structure and ground state.", "In a wide-gap oxide of Ti, V, Nb, Ta, Mo or W, the gap in r²SCAN is typically 0 to 15% below the measured edge of absorption, by our tests.", "With spin–orbit coupling a gap in r²SCAN is usually too narrow, so it needn't be nearer the real one than the gap without."], "values": {"infrared_active_lines": 19, "strongest_line_cm-1": null, "as_calculated_for_the_unstable_structure": {"strongest_line_cm-1": 225, "its_intensity_km_per_mol": 3996, "total_intensity_km_per_mol": 13957, "highest_polar_longitudinal_frequency_cm-1": 709, "lines": [{"frequency_cm-1": -58, "symmetry": "B2u (∥ b)", "relative_intensity": 12, "raman_active": false, "kinetic_energy": "O 56%, La 38%"}, {"frequency_cm-1": 26, "symmetry": "B3u (∥ a)", "relative_intensity": 1, "raman_active": false, "kinetic_energy": "La 95%"}, {"frequency_cm-1": 49, "symmetry": "B3u (∥ a)", "relative_intensity": 25, "raman_active": false, "kinetic_energy": "La 59%, O 38%"}, {"frequency_cm-1": 60, "symmetry": "B1u (∥ c)", "relative_intensity": 6, "raman_active": false, "kinetic_energy": "Ta 73%, La 24%"}, {"frequency_cm-1": 74, "symmetry": "B2u (∥ b)", "relative_intensity": 0, "raman_active": false, "kinetic_energy": "La 60%, Ta 27%"}, {"frequency_cm-1": 81, "symmetry": "Au", "relative_intensity": null, "raman_active": false, "kinetic_energy": "La 95%"}, {"frequency_cm-1": 119, "symmetry": "B1u (∥ c)", "relative_intensity": 0, "raman_active": false, "kinetic_energy": "La 98%"}, {"frequency_cm-1": 121, "symmetry": "B3u (∥ a)", "relative_intensity": 0, "raman_active": false, "kinetic_energy": "La 56%, Ta 38%"}, {"frequency_cm-1": 163, "symmetry": "B2u (∥ b)", "relative_intensity": 13, "raman_active": false, "kinetic_energy": "O 57%, La 42%"}, {"frequency_cm-1": 167, "symmetry": "B1g", "relative_intensity": null, "raman_active": true, "kinetic_energy": "O 100%"}, {"frequency_cm-1": 225, "symmetry": "B1u (∥ c)", "relative_intensity": 100, "raman_active": false, "kinetic_energy": "O 82%, La 18%"}, {"frequency_cm-1": 235, "symmetry": "B3u (∥ a)", "relative_intensity": 2, "raman_active": false, "kinetic_energy": "O 95%"}, {"frequency_cm-1": 238, "symmetry": "B2u (∥ b)", "relative_intensity": 0, "raman_active": false, "kinetic_energy": "O 59%, La 41%"}, {"frequency_cm-1": 263, "symmetry": "B2u (∥ b)", "relative_intensity": 57, "raman_active": false, "kinetic_energy": "O 55%, La 34%"}, {"frequency_cm-1": 274, "symmetry": "B1u (∥ c)", "relative_intensity": 11, "raman_active": false, "kinetic_energy": "O 98%"}, {"frequency_cm-1": 289, "symmetry": "B2u (∥ b)", "relative_intensity": 0, "raman_active": false, "kinetic_energy": "O 49%, Ta 27%, La 24%"}, {"frequency_cm-1": 290, "symmetry": "B3u (∥ a)", "relative_intensity": 57, "raman_active": false, "kinetic_energy": "O 52%, Ta 27%, La 21%"}, {"frequency_cm-1": 294, "symmetry": "Au", "relative_intensity": null, "raman_active": false, "kinetic_energy": "O 95%"}, {"frequency_cm-1": 297, "symmetry": "B3g", "relative_intensity": null, "raman_active": true, "kinetic_energy": "O 100%"}, {"frequency_cm-1": 363, "symmetry": "Ag", "relative_intensity": null, "raman_active": true, "kinetic_energy": "O 100%"}, {"frequency_cm-1": 374, "symmetry": "B3g", "relative_intensity": null, "raman_active": true, "kinetic_energy": "O 100%"}, {"frequency_cm-1": 375, "symmetry": "B2g", "relative_intensity": null, "raman_active": true, "kinetic_energy": "O 100%"}, {"frequency_cm-1": 399, "symmetry": "B3u (∥ a)", "relative_intensity": 6, "raman_active": false, "kinetic_energy": "O 91%"}, {"frequency_cm-1": 432, "symmetry": "B2u (∥ b)", "relative_intensity": 23, "raman_active": false, "kinetic_energy": "O 97%", "motion": "stretches Ta–O"}, {"frequency_cm-1": 441, "symmetry": "B1g", "relative_intensity": null, "raman_active": true, "kinetic_energy": "O 100%"}, {"frequency_cm-1": 460, "symmetry": "B3u (∥ a)", "relative_intensity": 16, "raman_active": false, "kinetic_energy": "O 100%", "motion": "stretches Ta–O"}, {"frequency_cm-1": 501, "symmetry": "Ag", "relative_intensity": null, "raman_active": true, "kinetic_energy": "O 100%"}, {"frequency_cm-1": 581, "symmetry": "B1u (∥ c)", "relative_intensity": 20, "raman_active": false, "kinetic_energy": "O 100%", "motion": "stretches Ta–O"}, {"frequency_cm-1": 624, "symmetry": "B1g", "relative_intensity": null, "raman_active": true, "kinetic_energy": "O 100%", "motion": "stretches Ta–O"}, {"frequency_cm-1": 714, "symmetry": "Ag", "relative_intensity": null, "raman_active": true, "kinetic_energy": "O 100%", "motion": "stretches Ta–O"}]}}, "structure": {"cell": {"a": 7.689, "b": 11.12, "c": 3.957}, "sites": [["La", "2a", 0, 0, 0], ["La", "4f", 0.25, 0.25, 0.5], ["Ta", "2b", 0.5, 0, 0], ["O", "2c", 0.5, 0, 0.5], ["O", "4j", 0, 0.1301, 0.5], ["O", "8p", 0.1905, 0.377, 0]], "relaxed_in": "r²SCAN", "starting_structure": "a calculated one from the Alexandria database"}, "ground_state": {"method": "r²SCAN", "program": "dft", "energy_above_hull_meV_per_atom": 25, "magnetic_order": "none"}, "notes_on_the_results": {"notes": ["No line or strength counts as a value, since the structure is unstable.", "The Born charges, as means over directions and each element's atoms, are 4.21 for La, 7.29 for Ta and −2.85 for O. A line's dipole needn't follow from the mean Born charges, since their principal values run from −6.24 to −1.35 for O.", "An imaginary frequency means that in r²SCAN the crystal would distort along that vibration. Moving the atoms along the vibration at 58i cm⁻¹ would lower the space group to Amm2.", "The remaining notes are on the crystal's structure and ground state.", "The crystal lies 25 meV per atom above another structure of this formula, one from the Materials Project in space group Cmcm."]}, "run_times": {"this_property": ["r²SCAN DFPT Γ-point phonons, permittivity and Born charges with their ground state (11 atoms, 54 k-points, further k-points of its own for the field's response): 26 s on 16 vCPUs (AMD EPYC)."]}}